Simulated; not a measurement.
{"formula": "Ac2RhCl", "space_group": "R-3m", "property": "plasma frequency and Fermi velocity", "method": {"name": "r²SCAN+rVV10", "program": "The DFT code and BoltzTraP2 26.3.1", "known_error": "In our tests on 28 metals, its plasma frequencies missed the measured ones by 13% in the median and were mostly too high, most of all in the magnets Fe and FeSn, at 1.7 and 2.6 times the measured."}, "notes": ["BoltzTraP2 interpolated the bands from 3818 irreducible k-points. The sums over the Fermi surface are at 300 K, without spin–orbit coupling. The plasma frequency is Drude's, unscreened. All electrons are taken to have one mean free path λ, which isn't calculated. Correlations that make electrons heavier are left out."], "structure": {"cell": {"a": 4.272, "c": 23.72}, "sites": [["Ac", "6c", 0, 0, 0.2649], ["Rh", "3a", 0, 0, 0], ["Cl", "3b", 0, 0, 0.5]], "relaxed_in": "r²SCAN+rVV10", "starting_structure": "a calculated one from the Alexandria database"}, "values": {"plasma_frequency_eV": 2.06, "rms_fermi_velocity_1e5_m_per_s": 5.21, "resistivity_times_mean_free_path_1e-16_ohm_m2": 62.5, "lowest_plasma_frequency_eV": 0.61, "highest_plasma_frequency_eV": 2.48, "resistivity_times_mean_free_path_along_best_axis_1e-16_ohm_m2": 43.2, "resistivity_times_mean_free_path_along_worst_axis_1e-16_ohm_m2": 565}, "ground_state": {"method": "r²SCAN+rVV10", "program": "dft", "energy_above_hull_meV_per_atom": 0, "magnetic_order": "none"}, "notes_on_the_results": {"notes": ["The plasma frequency is 2.48 eV in the ab plane and 0.61 along c, with a root mean square of 2.06. On their own k-mesh, these sums have 0.19 states per eV and atom at the Fermi level.", "The resistivity times λ is 43.2 × 10⁻¹⁶ Ω m² in the ab plane and 565 along c, with a harmonic mean of 62.5."]}, "run_times": {"this_property": ["r²SCAN+rVV10 single point with band energies, 2 runs (4 atoms, 400 k-points): 21 s (bands at 80 k-points) and 28 s (bands at 208 k-points) on 4 vCPUs (Intel Xeon).", "r²SCAN+rVV10 single point with band energies, 8 runs (4 atoms, 400 k-points): from 7 s (bands at 320 k-points) to 53 s (bands at 1,909 k-points) on 16 vCPUs, summing to 2.9 min.", "BoltzTraP2, band interpolation and Boltzmann transport, 4 runs (4 atoms, 2 bands): from 2 s (80 irreducible k-points) to 8 s (1,248 irreducible k-points) on 4 vCPUs (AMD EPYC), summing to 15 s.", "BoltzTraP2, band interpolation and Boltzmann transport (4 atoms, 2 bands, 3,818 irreducible k-points): 59 s on 32 vCPUs (AMD EPYC).", "Together these used 82 vCPU-minutes."]}}